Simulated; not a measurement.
{"formula": "RbK2VO4", "space_group": "I-42m", "property": "Bader charges", "method": {"name": "r²SCAN, with Bader's analysis of the density", "program": "our DFT code", "known_error": "In our tests on over 100 crystals, our DFT code's and VASP's mean charges of an element differed by 0.01 e in the median, and by about 0.3 e at most, in perchlorates, where our DFT code's match a calculation with all the electrons."}, "notes": ["A Bader charge is not an oxidation state: in a salt it's usually smaller, and in an alloy it also counts how the atoms share the space.", "Our own script averages the atoms' charges, and gives any maximum of the density on a bond between two like atoms of a non-metal or metalloid to those atoms.", "The remaining notes are on the crystal's structure and ground state.", "In a chromate or an alkali metal's vanadate, the gap in r²SCAN can be too wide, as four were by 15 to 23% in our tests."], "values": {"mean_charges_e": {"Rb": 0.87, "K": 0.85, "V": 2.22, "O": -1.2}, "mean_basin_volumes_Å3": {"Rb": 27.6, "K": 20.3, "V": 7.7, "O": 19.3}}, "structure": {"cell": {"a": 6.447, "c": 7.368}, "sites": [["Rb", "2a", 0, 0, 0], ["K", "4d", 0, 0.5, 0.25], ["V", "2b", 0, 0, 0.5], ["O", "8i", 0.1551, 0.1551, 0.3674]], "relaxed_in": "r²SCAN", "starting_structure": "a calculated one from the Alexandria database"}, "ground_state": {"method": "r²SCAN", "program": "our DFT code", "energy_above_hull_meV_per_atom": 38, "magnetic_order": "none"}, "notes_on_the_results": {"notes": ["The remaining notes are on the crystal's structure and ground state.", "Another structure of this formula, one from our own calculations in space group P2_1/m, lies 33 meV per atom below the crystal."]}, "run_times": {"this_property": ["Our DFT code, r²SCAN single point with Bader charges (8 atoms, 256 k-points): 19 s on 4 vCPUs (Intel Xeon)."]}}